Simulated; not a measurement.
{"formula": "Zn5Ga", "space_group": "Cmmm", "property": "plasma frequency and Fermi velocity", "method": {"name": "r²SCAN", "program": "The DFT code and BoltzTraP2 26.3.1", "known_error": "In our tests on 28 metals, its plasma frequencies missed the measured ones by 13% in the median and were mostly too high, most of all in the magnets Fe and FeSn, at 1.7 and 2.6 times the measured."}, "notes": ["BoltzTraP2 interpolated the bands from 7089 irreducible k-points. The sums over the Fermi surface are at 300 K, without spin–orbit coupling. The plasma frequency is Drude's, unscreened. All electrons are taken to have one mean free path λ, which isn't calculated. Correlations that make electrons heavier are left out."], "structure": {"cell": {"a": 3.892, "b": 11.722, "c": 3.9}, "sites": [["Zn", "2a", 0, 0, 0], ["Zn", "4i", 0, 0.3314, 0], ["Zn", "4j", 0, 0.1688, 0.5], ["Ga", "2c", 0.5, 0, 0.5]], "relaxed_in": "r²SCAN", "starting_structure": "a calculated one from the Alexandria database"}, "values": {"plasma_frequency_eV": 11.17, "rms_fermi_velocity_1e5_m_per_s": 16.0, "resistivity_times_mean_free_path_1e-16_ohm_m2": 6.43, "lowest_plasma_frequency_eV": 10.89, "highest_plasma_frequency_eV": 11.36, "resistivity_times_mean_free_path_along_best_axis_1e-16_ohm_m2": 6.21, "resistivity_times_mean_free_path_along_worst_axis_1e-16_ohm_m2": 6.83}, "ground_state": {"method": "r²SCAN", "program": "dft", "energy_above_hull_meV_per_atom": 52, "magnetic_order": "none"}, "notes_on_the_results": {"notes": ["The plasma frequency is 11.36 eV along c, 11.27 along a and 10.89 along b, with a root mean square of 11.17. On their own k-mesh, these sums have 0.28 states per eV and atom at the Fermi level.", "The resistivity times λ is 6.21 × 10⁻¹⁶ Ω m² along c, 6.28 along a and 6.83 along b, with a harmonic mean of 6.43."]}, "run_times": {"this_property": ["r²SCAN single point with band energies, 5 runs (6 atoms, 480 k-points): from 13 s (bands at 149 k-points) to 37 s (bands at 320 k-points) on 4 vCPUs (Intel Xeon), summing to 2.0 min.", "r²SCAN single point with band energies, 11 runs (6 atoms, 480 k-points): from 4 s (bands at 375 k-points) to 17 s (bands at 1,181 k-points) on 16 vCPUs, summing to 98 s.", "BoltzTraP2, band interpolation and Boltzmann transport, 4 runs (6 atoms, 6 bands): from 9 s (149 irreducible k-points) to 39 s (2,508 irreducible k-points) on 4 vCPUs (AMD EPYC), summing to 74 s.", "BoltzTraP2, band interpolation and Boltzmann transport (6 atoms, 6 bands, 7,089 irreducible k-points): 2.9 min on 32 vCPUs (AMD EPYC).", "Together these used 2.2 vCPU-hours."]}}